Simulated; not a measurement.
{"formula": "FeF2", "space_group": "P4_2/mnm", "property": "magnetic ordering temperature, exchange couplings and magnons", "method": {"name": "r²SCAN+U (U = 2.5 eV on Fe) fit to collinear orders' energies, with a classical Monte Carlo", "program": "The DFT code and UppASD 6.0.2", "known_error": "On oxides and fluorides with a U it was mostly too low, and came within a quarter of the measured ordering temperature for 7 of 9 in our first test but only 1 of 11 in a second, where it gave 0.1 to 2 times the measured one, and it was far too high for a ferromagnetic iodide."}, "notes": ["The couplings are from the energies of collinear orders, with the relaxed crystal held. 19 runs were made, in cells of up to 24 atoms. The k-meshes have 32 to 175 points.", "The magnons are from linear spin-wave theory without anisotropy.", "The Curie–Weiss temperature is much rougher than an ordering temperature, and can have the wrong sign where couplings compete.", "A coupling's neighbours are the number of such pairs that an atom of its first site has, on average.", "With the same couplings, quantum spins S would have mean-field and Curie–Weiss temperatures (S + 1)/S times as large as these classical ones.", "With a U the couplings and magnons may still be too strong. Classical spins order too low, which can hide that in the temperature.", "The remaining notes are on the crystal's structure and ground state.", "In our tests on five chlorides and bromides, the gap in r²SCAN with a U was up to 1.5 eV too narrow. We have tested no fluoride, whose gap may be several eV too narrow.", "r²SCAN+U can choose the wrong magnetic order, or give one to a crystal that really has none."], "caution": "The crystal's structure or ground state is in some doubt; see the notes after the results.", "structure": {"cell": {"a": 4.704, "c": 3.322}, "sites": [["Fe", "2a", 0, 0, 0], ["F", "4f", 0.3007, 0.3007, 0]], "relaxed_in": "r²SCAN+U (U = 2.5 eV on Fe)", "starting_structure": "a measured one from the Crystallography Open Database"}, "values": {"neel_temperature_K": 58, "mean_field_temperature_K": 76, "curie_weiss_temperature_K": -73, "model_keeps_the_order": true, "magnon_bandwidth_meV": 11, "fastest_magnon_speed_km_per_s": 3.3, "slowest_magnon_speed_km_per_s": 2.5, "mean_spins_with_what_they_induce_μB": {"Fe": 4.0}, "chief_couplings": [{"pair": "Fe–Fe", "distance_Å": 3.32, "neighbours": 2, "spins": "parallel", "J_meV": 0.5}, {"pair": "Fe–Fe", "distance_Å": 3.72, "neighbours": 8, "spins": "opposed", "J_meV": -2.43}, {"pair": "Fe–Fe", "distance_Å": 4.7, "neighbours": 4, "spins": "parallel", "J_meV": -0.02}, {"pair": "Fe–Fe", "distance_Å": 5.76, "neighbours": 8, "spins": "parallel", "J_meV": -0.04}, {"pair": "Fe–Fe", "distance_Å": 5.99, "neighbours": 8, "spins": "opposed", "J_meV": 0.02}, {"pair": "Fe–Fe", "distance_Å": 6.65, "neighbours": 2, "spins": "parallel", "J_meV": -0.1}, {"pair": "Fe–Fe", "distance_Å": 6.65, "neighbours": 2, "spins": "parallel", "J_meV": -0.02}]}, "measured": ["The measured magnetic order is antiferromagnetic, at low temperature (quoted by Joshi et al., Scientific Reports, 2020).", "The measured Néel temperature is 78.4 K, from the specific heat (quoted by Joshi et al., Scientific Reports, 2019).", "The measured top of the magnon band is 9.79 meV, by inelastic neutron scattering (Hutchings et al., Journal of Physics C: Solid State Physics, 1970).", "A real order can be non-collinear, or repeat over a longer distance than any of the few arrangements that are calculated.", "A measured magnon band includes the anisotropy, and may be that of a non-collinear order.", "Measured: Curie-Weiss temperature -117 K (body-centred tetragonal).", "Measured: Curie-Weiss temperature -117 K (rutile, Curie-Weiss fit above about 100 K).", "Measured: Néel temperature 79 K.", "Measured: Néel temperature 78.35 K (heat capacity).", "Measured: Néel temperature 78 K (rutile)."], "ground_state": {"method": "r²SCAN+U", "program": "dft", "energy_above_hull_meV_per_atom": 0, "magnetic_order": "antiferromagnetic"}, "notes_on_the_results": {"notes": ["They are fitted to E = −Σ J e·e over pairs of unit vectors, so a positive J favours parallel spins. There are 7 couplings, out to 6.7 Å, which take in those of longer bonds. The fit misses the energies by 0.01 meV per spin, where those energies span 19 meV per spin.", "All of one atom's couplings add up to: Fe +19.6 meV. In such a sum each counts as positive where it favours this order. In the model, parallel spins lie 19 meV per spin above this order, with the structure held.", "In the model this order is stable against every small turn, so no spiral, canting or other order lies lower.", "The remaining notes are on the crystal's structure and ground state.", "Only estimates put some other structures of this formula higher, so one may still be lower. They rest partly on a stored DFT result in the DFT code's r²SCAN+U+rVV10, shifted by a fit to the scale of the DFT code's r²SCAN+U, and partly on a structure that a learned potential relaxed, and DFT didn't."]}, "run_times": {"this_property": ["r²SCAN+U single point, 19 runs (spin-polarised): from 8 s (6 atoms, 175 k-points) to 78 s (24 atoms, 32 k-points) on 4 vCPUs, summing to 8.1 min.", "UppASD, classical Heisenberg Monte Carlo temperature scan with the model's ground state and spin waves (2 spins and 34 couplings per cell, supercells of some thousands of spins): 20 s on 16 vCPUs (AMD EPYC).", "Together these used 38 vCPU-minutes."]}}